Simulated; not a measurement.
{"film": "amorphous In–Ga–Zn oxide (In:Ga:Zn = 3:1:1)", "defect": "an oxygen vacancy", "method": "Plane-wave PAW DFT in VASP 6.6.1, with the potentials In_d, Ga_d_GW, Zn, O and H, at 450 eV, in a periodic amorphous cell of about 72 metal atoms, made self-consistent at the one k-point (¼, ¼, ¼). Each run begins with a rough one in PBEsol, which in a charged cell gives a BRMIX warning, as it starts from neutral atoms. Every run is a single point at a structure that r²SCAN relaxed in our DFT code, in a cell that a learned potential had quenched. A defect's structure is a minimum from a search about one site. It needn't be the lowest there, nor its charge the stable one. The cell has one defect for about 100 O, and a uniform background cancels any charge. Its O are matched to the perfect film's by the least movement, which also names any vacant site, and a distance from the defect is from the nearest of that site and its H. r²SCAN and LAK are meta-GGAs, and HSE06 is a screened hybrid. A shift is a core electron's binding energy, as XPS sees it, less its element's mean in the perfect cell. An initial-state shift has no hole, and is that of the depth of r²SCAN's 1s level, for the metals too. A shift with the hole comes from the cost in total energy of taking an electron from one atom's O 1s, In 3d, Ga 2p or Zn 2p shell and out of the cell, while the valence electrons relax, without spin, and the atoms and the other core electrons are held. That cost less the 1s level's depth is set against its mean over eight O, or two atoms of that metal, drawn at random from the perfect cell, and the difference is added to the initial-state shift. A defect's cell is aligned with the perfect one on the levels of the half of the atoms that lie furthest from the defect. The atoms described are any hydroxyl's O, the nearest metal to any H on metal and, where electrons are trapped, the nearby metal or pair of metals whose spheres gain most s electrons in r²SCAN. Beside an H, those must also match the metals that hold the electrons in our DFT code. If that leaves no O or no metal, the most changed one is added, which is that within 4 Å whose 1s level the defect moves most, up or down. In, Ga and Zn count as bonded to O within 2.65, 2.35 and 2.5 Å, and to H within 2.45, 2.2 and 2.25, and H to O within 1.3.", "film's_making": "The film is modelled by 8 cubic, periodic and stoichiometric cells of 168 atoms, with no surface and no hydrogen of their own. A learned potential cooled each from a melt, at 10 K/ps from 1,900 to 700 K, at no pressure. r²SCAN relaxed the cells to zero pressure, though a cube keeps a shear stress of about 1 GPa, and aged them: it put a vacancy (neutral, and +2) or a proton at each O, or a hydride beside each metal atom, relaxed, undid that and relaxed again, and kept any form that was over 0.04 eV lower with no O–O or metal–metal bond. A wider search can still find lower ones. A sputtered or ALD film isn't made so, and its structure may differ.", "known_errors": "An initial-state shift can have the wrong sign beside a defect: in our first 450 or so defects, r²SCAN's hole added 0.4 to 1.0 eV at a hydroxyl, and took 0.3 to 1.0 eV from a metal with trapped electrons, 0.2 ± 0.1 from a hydride's metal and 0.1 ± 0.2 from an O beside a vacancy. Beside a charged defect that was alone, with no free carriers, the shifts would be roughly 0.2 eV higher for each positive charge and lower for each negative one, which can be 100% of them, and that isn't added. The few drawn atoms leave the zero of the shifts with a hole unsure by about 0.04 eV, or 8% of a shift of 0.5 eV. In five defects' cells, a cutoff of 600 eV or four k-points moved r²SCAN's shifts by at most 0.01 eV, or 2% of their mean size. Between gases, such shifts were within about 5% of those of PySCF with all electrons, though each metal had only two or three gases. No larger cell was tried, and no second code has repeated a film.", "lab_check": "Against hydroxyls' measured O 1s shifts in eight crystalline hydroxides and oxyhydroxides, r²SCAN's were 14% (0.16 eV) off on average, mostly too small, which passes our bar of 25%. LAK's and HSE06's were 12% off. In amorphous InGaZnO₄, ZnGa₂O₄ and ZnAl₂O₄, seven separations of O 1s from a metal's line, less the same in that metal's own oxide, were 92% (0.23 eV) off in r²SCAN, which misses that bar, though the sources themselves scatter by 0.1 to 0.3 eV. The shifts of metal–metal bonds in GaSe and InSe had the right sign and were 33% too small, but are too few for a test. No shift at a vacancy or a hydride was checked.", "series": "XPS shifts: oxygen vacancies in amorphous In–Ga–Zn oxide (In:Ga:Zn = 3:1:1)", "cell": {"name": "cell 3, site 118", "atoms_with_no_defect": "In42 Ga14 Zn14 O98", "side_Å": 13.0, "film's_density_g/cm³": 6.27}, "charge": "+2", "metals_about_the_vacant_site_in_the_perfect_film": "In2Zn2", "atoms_within_4_Å_of_the_defect_or_described_below,_by_their_numbers_in_this_cell,_xyz_in_Å": "the vacant site: 0.00 0.00 0.00; Zn 59: 1.69 0.30 1.41; O 156: -0.47 -2.51 0.17; Zn 65: -0.71 -1.64 1.97; O 83: 0.70 2.71 -0.46; In 22: -2.85 0.14 0.01; O 114: 2.52 -1.38 0.49; O 130: -2.26 -0.92 -1.60; O 121: 0.82 -0.76 2.76; O 87: -2.00 2.02 0.94; O 138: 0.91 1.99 2.13; O 147: -2.27 -0.47 2.04; Ga 46: -1.21 -2.41 -1.51; Ga 42: -0.34 2.88 1.13; In 41: 1.93 -1.97 -1.51; O 129: 0.17 -1.80 -2.64; O 149: 1.18 1.30 -3.06; O 92: 3.25 1.25 0.69; Ga 43: 0.35 2.72 -2.30; Ga 45: 2.52 2.80 -0.04; O 80: -1.42 2.51 -2.60; O 101: 3.27 -0.45 -2.06", "about_this_form": ["The perfect film here is a lower form of the cell, to which the search for this defect led, though the drawn atoms are the first form's."], "atoms": [{"line": "O 1s of atom 121", "is": "the most changed O within 4 Å", "neighbours_(and_how_many_O_each_metal_has)": "Zn at 1.93 Å (4 O), Zn at 1.94 Å (4 O), Zn at 1.96 Å (4 O), In at 2.09 Å (5 O)", "from_the_defect_Å": 2.98, "in_the_perfect_film": "Zn at 1.92 Å (4 O), Zn at 1.97 Å (5 O), Zn at 1.98 Å (5 O), In at 2.13 Å (6 O)", "moved_from_there_Å": 0.08, "initial-state_shift_in_r²SCAN_eV": 0.36, "of_which_the_change_from_the_perfect_film_eV": 0.47, "shift_with_the_hole_eV": {"r²SCAN": 0.43, "LAK": 0.37, "HSE06": 0.39}}, {"line": "Zn 2p of atom 59", "is": "the most changed metal within 4 Å", "neighbours": "O at 1.93, 1.96, 2.00 and 2.09 Å; nearest metal In at 2.90 Å", "from_the_defect_Å": 2.22, "in_the_perfect_film": "O at 1.96, 1.97, 1.99, 2.01 and 2.42 Å; nearest metal Zn at 2.88 Å", "moved_from_there_Å": 0.44, "initial-state_shift_in_r²SCAN_eV": 0.5, "of_which_the_change_from_the_perfect_film_eV": 0.91, "shift_with_the_hole_eV": {"r²SCAN": 0.5, "LAK": 0.53, "HSE06": 0.53}}], "other_atoms_within_4_Å": {"columns": "the atom (and its neighbours), its distance from the defect in Å, its initial-state shift in r²SCAN, and the change in that from the perfect film, in eV", "rows": ["O 156 (InGaZn, was In2GaZn) 2.56 0.16 0.03", "Zn 65 (4 O, was 5 O) 2.66 -0.10 0.01", "O 83 (Ga3) 2.84 0.82 0.09", "In 22 (5 O) 2.86 0.49 0.12", "O 114 (In3Zn, was In4Zn) 2.92 -0.12 0.42", "O 130 (InGaZn) 2.92 0.37 0.24", "O 87 (In3Ga) 2.99 0.65 -0.04", "O 138 (InGaZn) 3.06 -0.04 0.15", "O 147 (In2GaZn) 3.09 0.66 -0.01", "Ga 46 (4 O) 3.09 0.07 -0.06", "Ga 42 (4 O) 3.11 0.05 0.04", "In 41 (5 O, was 6 O) 3.14 0.27 0.44", "O 129 (In2GaZn) 3.20 0.43 0.22", "O 149 (Ga2Zn) 3.53 0.19 0.03", "O 92 (In2GaZn) 3.55 0.52 0.32", "Ga 43 (4 O) 3.58 -0.11 -0.22", "Ga 45 (4 O) 3.76 0.24 0.15", "O 80 (InGaZn) 3.88 -0.05 -0.44", "O 101 (In3Ga, was In2Ga) 3.89 0.04 0.25"]}, "initial-state_shifts_in_r²SCAN_of_the_cell's_97_O": {"mean_change_from_the_perfect_film_of_the_13_within_4_Å_eV": 0.13, "greatest_eV": {"here": 1.03, "at_the_same_sites_in_the_perfect_film": 0.98}, "number_over_+0.8_eV": {"here": 3, "at_the_same_sites_in_the_perfect_film": 2}}, "rough_addition_to_the_shifts_beside_the_defect_if_it_were_alone,_with_no_background_or_free_carriers,_as_a_point_charge_in_the_film's_calculated_static_permittivity_eV": 0.37, "mean_seconds_for_one_hole_on_16_vCPUs,_with_the_last_two_starting_from_r²SCAN's_orbitals": {"the start in PBEsol": 331, "r²SCAN": 398, "LAK": 392, "HSE06": 2678}, "run_times": ["r²SCAN ground state, with core levels and field gradients, in VASP, 2 runs (167 to 168 atoms): 441 to 681 s each on 16 vCPUs (AMD EPYC).", "single points with a core hole in r²SCAN, then LAK, then HSE06, in VASP, 2 runs (167 atoms): 3,516 to 4,084 s each on 16 vCPUs (AMD EPYC).", "LAK ground state, with core levels and field gradients, in VASP (167 atoms): 643 s on 16 vCPUs (Intel Xeon).", "HSE06 ground state, with core levels and field gradients, in VASP (167 atoms): 2,578 s on 16 vCPUs (Intel Xeon)."]}